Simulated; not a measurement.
{"material": "amorphous SiO₂/largely crystalline HfO₂ with an oxide layer of Ac, at 3.6×10¹⁴ cations/cm²", "family": "thinner and thicker dipole layers between amorphous silica and largely crystalline hafnia", "design": {"dopant": "Ac", "codopant": null, "share": 50, "cations": 4}, "added_cations_1e14_per_cm2": {"Ac": 3.63}, "method": "Learned potentials made this structure. NEP89 quenched the two films, and PET-MAD relaxed them, and then, with every mass set to 25 u, melted the middle of the stack at 5000 K, held it at 3200 K for 4.5 ps, cooled it to 1400 K in 9 ps and then to 100 K, and relaxed it. r²SCAN at 500 eV (PAW, Γ point, dipole correction) then relaxed it for up to 12 steps, towards 0.12 eV/Å. Atoms tagged 0 stayed where the potentials put them, and those tagged 2 moved as one body. The undoped stacks' and crystalline oxides' values were calculated beforehand in the DFT code, with the same PAW files. A threshold shift is the vacuum step of a blank, which is the same stack with a layer of HfO₂, less this stack's. The blank's layer has as many cations as this one. What HSE06 adds to the blank is taken from a blank with eight. No cell was tested for whether bonds still join the silica to the hafnia.", "check_against_measurements": "At this dose the method failed its check. With La, Al and Y, mean shifts from the blank were 0.165 V off, where predicting no shift gives 0.166, though the three came out in the measured order. From the stack with no layer, which wasn't the check's zero, they were 0.05 V off. The measured values were interpolated or scaled from other doses, and the other elements and quantities are unchecked at this one. No measured shift was compared for Ac.", "limits": "There is no silicon channel, gate metal or fixed charge, and the layer was put at the interface by hand. The potentials have no explicit long-range electrostatics. PET-MAD's energies favour large dipoles more than r²SCAN's do, so it probably exaggerates differences between layers. The slab's free faces can set its gap. The melt's height is fixed by an assumed volume for each oxide, which the added thickness mostly repeats.", "note": "This is one small glass. Its step scatters from glass to glass by 0.6 to 1.2 V, depending on the layer, so only the mean of many is a prediction. A state's shares are as the DFT code divides it among the atoms, and another division would give other shares.", "zero_of_the_shifts": "The blank only adds HfO₂ to HfO₂, which should shift nothing, yet its vacuum step lies 0.21 ± 0.05 V from that of the stack with no layer, for an unknown cause. So the zero of these shifts is unsure by about that much, and those from the blank were mostly more negative than the measured ones.", "threshold_shift_of_all_cells_V": {"mean": -0.321, "standard_error": 0.074, "cells": 128, "mean_from_the_stack_with_no_layer": -0.108}, "r2SCAN": {"vacuum_step_hafnia_less_silica_eV": -2.126, "slab_gap_eV": 4.034, "highest_filled_state_shares": {"O": 0.95, "Si": 0.03, "Hf": 0.0, "Ac": 0.02}, "lowest_empty_state_shares": {"O": 0.39, "Si": 0.0, "Hf": 0.61, "Ac": 0.0}, "threshold_shift_V": 0.663, "largest_force_left_eV_per_angstrom": 0.059, "dopants": {"Ac": {"effective_coordination_number": 5.37, "oxygen_bond_angstrom": 2.489, "share_of_its_oxygens_on_Si": 0.32, "share_of_its_oxygens_on_Hf": 0.79}}, "Si_O_Si_bridges": 43, "oxygens_on_one_Si": 10, "O_O_bonds": 0}, "structure_from_the_learned_potentials": {"cell_angstrom": [10.5, 10.5, 28.0], "elements": "O Si O Si O O Si Si O Si O Si O O O O Si O O O O Si Si O O O Si O O O O O Si O O O O Si O O O O Si O O Si Si Si O O O Si O O Si O O O O O O Si Si O O O O O Si Si Si Si O O O O O Hf O Hf O Hf O O O O Hf O O O Hf O O O Hf Hf O O O O O Hf O O O Hf O O O O O Hf Hf Hf Hf Hf Hf O O Hf O O O O Hf Hf O Hf O O Hf O Hf O O O O Hf Hf Hf O O O O Ac Ac O O O O Ac O O Ac", "tags": "1100011110000011101010000110011010101000100101000000110010011111111111001212111211112212122112111112212212221221121221222122121222221111221212111111111111", "positions_angstrom": [[10.122, 8.574, 14.84], [6.572, 3.358, 10.802], [5.775, 4.204, 5.539], [0.482, 7.724, 6.182], [7.397, 4.171, 7.548], [2.822, 3.771, 9.959], [5.515, 0.43, 10.66], [1.155, 8.944, 14.538], [6.293, 4.87, 10.239], [7.151, 4.893, 6.102], [1.87, 5.605, 8.417], [2.647, 4.184, 8.428], [4.549, 8.046, 6.44], [10.038, 4.964, 7.413], [7.418, 2.69, 9.62], [6.667, 8.956, 14.275], [5.425, 9.57, 13.47], [0.224, 9.252, 5.638], [7.531, 7.596, 9.673], [6.677, 8.81, 7.553], [5.468, 2.089, 10.906], [1.114, 0.074, 6.09], [10.056, 5.0, 5.782], [2.691, 8.866, 8.343], [0.391, 0.531, 7.458], [3.209, 7.869, 10.738], [6.294, 6.469, 9.854], [0.072, 7.45, 7.757], [1.223, 1.496, 5.309], [10.049, 5.79, 9.878], [9.888, 10.029, 11.836], [8.544, 4.627, 5.278], [2.901, 9.215, 9.888], [0.797, 4.043, 5.302], [2.265, 4.758, 15.024], [3.434, 2.932, 5.593], [6.704, 10.26, 9.735], [5.918, 7.465, 7.071], [4.088, 4.281, 7.692], [10.306, 6.548, 5.3], [1.716, 10.352, 15.231], [8.363, 1.619, 7.643], [0.286, 5.98, 8.438], [1.175, 1.618, 11.672], [2.669, 10.062, 6.143], [8.851, 3.504, 12.849], [9.507, 0.617, 8.266], [7.537, 9.067, 8.898], [5.611, 6.534, 8.363], [2.092, 7.518, 6.13], [8.942, 9.605, 8.37], [4.738, 3.371, 6.496], [8.851, 3.729, 14.494], [9.807, 1.171, 9.78], [7.131, 2.637, 8.033], [1.788, 3.089, 7.555], [8.286, 6.509, 12.093], [5.706, 2.26, 7.266], [6.842, 6.506, 6.134], [9.97, 4.621, 12.213], [4.056, 10.355, 10.148], [10.206, 1.099, 11.353], [4.132, 7.293, 11.907], [4.381, 8.345, 13.144], [5.531, 7.043, 11.174], [1.571, 9.073, 12.991], [5.799, 10.348, 12.14], [1.4, 9.524, 10.409], [0.6, 8.959, 11.698], [9.67, 6.121, 11.425], [1.808, 2.898, 5.918], [3.081, 8.616, 6.778], [0.526, 8.124, 17.581], [2.084, 8.9, 22.718], [4.712, 0.037, 14.571], [5.584, 8.898, 22.714], [5.53, 0.139, 19.04], [0.154, 6.479, 18.657], [8.988, 7.789, 18.988], [3.835, 2.501, 22.28], [0.174, 0.111, 17.188], [3.884, 1.549, 18.528], [5.331, 6.199, 14.992], [3.756, 5.454, 16.95], [3.837, 3.97, 20.89], [7.336, 3.969, 20.898], [2.05, 4.171, 17.071], [2.093, 6.457, 22.663], [3.671, 0.257, 16.982], [0.334, 3.973, 20.902], [7.333, 2.496, 22.285], [0.209, 5.31, 16.921], [5.789, 7.646, 18.507], [9.083, 6.456, 22.67], [1.994, 9.494, 17.284], [0.311, 1.566, 18.498], [2.04, 0.108, 19.002], [5.677, 5.219, 19.006], [2.04, 5.523, 18.918], [2.088, 3.649, 22.71], [7.338, 1.244, 20.699], [3.365, 6.342, 14.756], [3.842, 6.498, 20.704], [0.326, 1.247, 20.704], [0.557, 2.763, 16.69], [5.587, 5.088, 21.186], [0.332, 9.219, 20.905], [7.337, 6.497, 20.708], [7.318, 3.636, 12.246], [3.833, 9.218, 20.898], [9.082, 3.648, 22.718], [9.337, 3.892, 16.527], [3.21, 1.25, 15.077], [3.835, 7.75, 22.291], [4.081, 6.525, 18.652], [0.334, 7.752, 22.298], [9.084, 5.089, 21.194], [3.364, 8.165, 17.798], [5.585, 1.205, 22.65], [7.334, 7.749, 22.294], [3.833, 1.244, 20.699], [8.862, 2.544, 17.99], [7.336, 9.216, 20.9], [5.586, 6.454, 22.664], [9.17, 9.217, 17.565], [0.332, 2.501, 22.288], [7.679, 5.084, 16.806], [5.585, 10.332, 21.181], [0.336, 6.499, 20.713], [9.082, 8.9, 22.722], [2.082, 10.336, 21.187], [5.582, 3.646, 22.711], [7.432, 6.46, 18.486], [3.46, 2.467, 13.647], [2.232, 7.938, 15.293], [9.102, 5.233, 19.072], [2.082, 1.209, 22.655], [9.082, 10.336, 21.188], [7.268, 1.285, 18.601], [2.087, 5.089, 21.188], [9.09, 0.136, 19.121], [9.08, 1.206, 22.661], [9.261, 2.032, 12.343], [2.132, 2.702, 18.675], [8.149, 7.19, 14.371], [5.614, 9.169, 16.725], [7.845, 7.807, 16.756], [3.396, 6.072, 12.703], [7.561, 0.018, 17.087], [5.697, 2.463, 18.032], [2.152, 3.658, 12.118], [3.506, 2.712, 16.504], [0.193, 7.376, 11.734], [5.594, 4.096, 16.136]]}, "structure_after_r2SCAN": {"cell_angstrom": [10.5, 10.5, 28.0], "elements": "O Si O Si O O Si Si O Si O Si O O O O Si O O O O Si Si O O O Si O O O O O Si O O O O Si O O O O Si O O Si Si Si O O O Si O O Si O O O O O O Si Si O O O O O Si Si Si Si O O O O O Hf O Hf O Hf O O O O Hf O O O Hf O O O Hf Hf O O O O O Hf O O O Hf O O O O O Hf Hf Hf Hf Hf Hf O O Hf O O O O Hf Hf O Hf O O Hf O Hf O O O O Hf Hf Hf O O O O Ac Ac O O O O Ac O O Ac", "tags": "1100011110000011101010000110011010101000100101000000110010011111111111001212111211112212122112111112212212221221121221222122121222221111221212111111111111", "positions_angstrom": [[10.16, 8.622, 15.04], [6.485, 3.334, 10.77], [5.775, 4.204, 5.539], [0.482, 7.724, 6.182], [7.397, 4.171, 7.548], [2.818, 3.758, 9.948], [5.465, 0.409, 10.579], [1.159, 8.815, 14.455], [6.166, 4.844, 10.236], [7.151, 4.893, 6.102], [1.87, 5.605, 8.417], [2.647, 4.184, 8.428], [4.549, 8.046, 6.44], [10.038, 4.964, 7.413], [7.409, 2.71, 9.623], [6.734, 8.754, 14.038], [5.516, 9.47, 13.304], [0.224, 9.252, 5.638], [7.537, 7.603, 9.658], [6.677, 8.81, 7.553], [5.392, 2.062, 10.813], [1.114, 0.074, 6.09], [10.056, 5.0, 5.782], [2.691, 8.866, 8.343], [0.391, 0.531, 7.458], [3.112, 7.815, 10.7], [6.302, 6.457, 9.86], [0.072, 7.45, 7.757], [1.223, 1.496, 5.309], [10.047, 5.71, 9.844], [9.755, 10.008, 11.761], [8.544, 4.627, 5.278], [2.816, 9.185, 9.892], [0.797, 4.043, 5.302], [2.379, 4.613, 14.768], [3.434, 2.932, 5.593], [6.655, 10.287, 9.634], [5.918, 7.465, 7.071], [4.088, 4.281, 7.692], [10.306, 6.548, 5.3], [1.954, 10.168, 15.008], [8.363, 1.619, 7.643], [0.286, 5.98, 8.438], [1.13, 1.521, 11.79], [2.669, 10.062, 6.143], [8.768, 3.446, 12.818], [9.507, 0.617, 8.266], [7.537, 9.067, 8.898], [5.611, 6.534, 8.363], [2.092, 7.518, 6.13], [8.942, 9.605, 8.37], [4.738, 3.371, 6.496], [8.726, 3.692, 14.452], [9.837, 1.195, 9.764], [7.131, 2.637, 8.033], [1.788, 3.089, 7.555], [8.04, 6.242, 11.818], [5.706, 2.26, 7.266], [6.842, 6.506, 6.134], [9.885, 4.58, 12.214], [3.972, 10.32, 10.187], [10.167, 1.071, 11.351], [4.087, 7.272, 11.835], [4.327, 8.36, 13.045], [5.499, 7.103, 11.11], [1.396, 8.928, 12.885], [5.876, 10.307, 12.015], [1.276, 9.432, 10.35], [0.413, 8.893, 11.613], [9.524, 6.008, 11.334], [1.808, 2.898, 5.918], [3.081, 8.616, 6.778], [0.827, 8.084, 17.531], [2.296, 8.741, 22.408], [4.93, -0.014, 14.431], [5.797, 8.739, 22.404], [5.755, 0.026, 18.75], [0.361, 6.378, 18.359], [9.182, 7.599, 18.579], [4.047, 2.341, 21.97], [0.44, 0.039, 16.905], [4.122, 1.477, 18.239], [5.52, 6.006, 14.617], [3.974, 5.283, 16.609], [4.05, 3.811, 20.579], [7.549, 3.81, 20.588], [2.223, 4.036, 16.816], [2.305, 6.298, 22.352], [3.87, 0.182, 16.739], [0.546, 3.814, 20.591], [7.546, 2.337, 21.974], [0.406, 5.287, 16.626], [5.954, 7.514, 18.298], [9.296, 6.297, 22.359], [2.25, 9.386, 17.065], [0.49, 1.435, 18.23], [2.298, -0.038, 18.762], [5.842, 5.073, 18.76], [2.261, 5.37, 18.623], [2.3, 3.49, 22.4], [7.551, 1.085, 20.388], [3.482, 6.217, 14.657], [4.055, 6.339, 20.394], [0.539, 1.088, 20.393], [0.65, 2.739, 16.5], [5.799, 4.928, 20.876], [0.544, 9.059, 20.594], [7.55, 6.337, 20.397], [7.21, 3.553, 12.245], [4.045, 9.059, 20.587], [9.295, 3.488, 22.408], [9.432, 3.918, 16.573], [3.377, 1.122, 14.857], [4.048, 7.59, 21.981], [4.292, 6.349, 18.326], [0.546, 7.593, 21.988], [9.297, 4.929, 20.884], [3.628, 7.975, 17.34], [5.798, 1.045, 22.34], [7.547, 7.589, 21.984], [4.046, 1.084, 20.388], [9.07, 2.429, 17.9], [7.549, 9.057, 20.59], [5.798, 6.295, 22.354], [9.416, 9.064, 17.096], [0.545, 2.341, 21.978], [7.69, 5.004, 16.526], [5.798, 10.173, 20.871], [0.549, 6.34, 20.402], [9.295, 8.74, 22.412], [2.295, 10.176, 20.877], [5.794, 3.487, 22.401], [7.569, 6.346, 18.166], [3.831, 2.442, 13.565], [2.17, 7.687, 15.068], [9.302, 5.023, 18.665], [2.295, 1.049, 22.345], [9.295, 10.177, 20.878], [7.507, 1.131, 18.292], [2.3, 4.93, 20.878], [9.313, -0.053, 18.807], [9.293, 1.046, 22.351], [9.177, 1.993, 12.295], [2.329, 2.563, 18.419], [7.948, 6.777, 14.201], [5.834, 9.101, 16.51], [7.915, 7.687, 16.488], [3.424, 6.01, 12.606], [7.844, -0.066, 16.747], [5.952, 2.303, 17.618], [2.227, 3.584, 12.136], [3.664, 2.592, 16.28], [-0.119, 7.353, 11.724], [5.767, 3.756, 15.508]]}, "run_times": ["melt and quench of 2 cells with the learned potential PET-MAD, 64 runs (154 atoms): 1,925 to 4,629 s each on 4 vCPUs (AMD EPYC, Intel Xeon).", "r²SCAN relaxation, 128 runs (154 atoms): 229 to 1,231 s each on 16 vCPUs (AMD EPYC, Intel Xeon).", "HSE06 single point, 4 runs (154 atoms): 626 to 1,275 s each on 16 vCPUs (AMD EPYC)."]}